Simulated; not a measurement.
{"formula": "K2ThBr8", "space_group": "C2/m", "property": "refractive index and optical absorption", "method": {"name": "r²SCAN+rVV10 by independent particles, moved to HSE06's gap, without excitons, local fields, phonons or spin–orbit coupling", "program": "dft", "known_error": "In our tests on 54 crystals with direct gaps over 1.2 eV, it missed the refractive index measured below the gap by 3% on average, while Abbe numbers were about a quarter too high, and absorption near the edge was often only half the measured."}, "notes": ["Local fields would lower the index and the absorption most for light polarised perpendicular to its layers. In our tests on four layered semiconductors, that index less the one within the layers was 0.2 to 0.6 too high, so a large birefringence may be half the real one, and a small one many times too small or of the wrong sign.", "The onsets share the error of HSE06's gap. In our tests on 150 semiconductors to which it gave 1 to 4 eV, HSE06 missed the measured gap by 0.3 eV on average, and was up to about 1 eV too narrow in ionic ones.", "Coordinates of k are in the reciprocal axes of the conventional cell.", "The remaining notes are on the crystal's structure and ground state.", "The gap of a halide in r²SCAN+rVV10 is typically 25 to 35% too narrow, by our tests."], "values": {"refractive_index_at_long_wavelengths": 1.84, "electronic_permittivity": 3.41, "refractive_index_at_589_nm": 1.92, "refractive_index_at_589_nm_by_polarisation": {"along b": 1.71, "at 61° from c": 1.73, "at 28° from a": 2.31}, "birefringence_at_long_wavelengths": 0.455, "birefringence_at_589_nm": 0.603, "abbe_number": 12, "onset_of_direct_absorption_at_1_per_μm_eV": 3.68, "onset_above_band_gap_eV": 0.53, "onset_of_direct_absorption_at_10_per_μm_eV": 3.72, "direct_absorption_at_589_nm_per_μm": 0, "efficiency_of_an_ideal_solar_cell_0.5_μm_thick_by_direct_absorption_percent": 0.7}, "structure": {"cell": {"a": 11.251, "b": 11.083, "c": 8.135, "beta": 122.88}, "sites": [["K", "4i", 0.2062, 0, 0.6231], ["Th", "2a", 0, 0, 0], ["Br", "4i", 0.296, 0, 0.3012], ["Br", "4i", 0.4419, 0, 0.0881], ["Br", "8j", 0.0334, 0.1724, 0.7692]], "relaxed_in": "r²SCAN+rVV10", "starting_structure": "a calculated one from the Alexandria database"}, "ground_state": {"method": "r²SCAN+rVV10", "program": "dft", "energy_above_hull_meV_per_atom": 70, "magnetic_order": "none"}, "notes_on_the_results": {"notes": ["Every transition is moved up by 0.84 eV, which makes the least direct gap 3.23 eV, as in HSE06. The band gap in HSE06 is 3.15 eV, and without phonons nothing is absorbed between the two.", "The transition across r²SCAN+rVV10's least direct gap, at a point near k = (0.62, 0, 0.05), is forbidden or nearly so: its Kane energy 2|p|²/m is under 0.01 eV. The first transition at that point whose mean Kane energy is 1 eV or more lies 0.85 eV higher.", "Direct absorption that is under 1 per μm, but can still matter in a thick piece, begins at the least direct gap of 3.23 eV.", "Some polarisation reaches 1 per μm at 3.67 eV, and at 5.30 eV all of them do, a spread of 1.63 eV. The first polarisation lies at 26° from a and the last nearly perpendicular to the bc plane, 68° apart.", "Up to 10 eV, the mean ε₂, smoothed by 0.1 eV, has peaks of 8.6 at 3.9 eV, 3.1 at 6.5 eV, 2.3 at 7.9 eV and 3.8 at 9.5 eV.", "The mean indices, the absorption, its onsets and the efficiency are from n and k averaged over the three principal polarisations, whose permittivities are the eigenvalues of the complex tensor. The electronic permittivity is the mean of those eigenvalues in the static limit, and so needn't be the mean index squared.", "Sunlight (AM1.5G) offers 1.2 mA/cm² above the band gap of 3.15 eV, of which a film 500 nm thick on a mirror, with no reflection at its front, absorbs 0.3 by direct transitions. With only the radiative loss of a perfect absorber with that gap, a film's efficiency would be 0.7%."]}, "run_times": {"this_property": ["HSE06 single point with band energies (11 atoms, 3×3×3 k-mesh, bands at 8 k-points): 13 s on 16 vCPUs (Intel Xeon).", "r²SCAN+rVV10 single point with independent-particle optics (11 atoms, 45 k-points, 127 bands, k·p interpolation between the k-points): 43 s on 4 vCPUs (Intel Xeon).", "r²SCAN+rVV10 single point with independent-particle optics (11 atoms, 45 k-points, 1 k-point for the optics, 36 empty bands): 45 s on 4 vCPUs (Intel Xeon).", "Together these used 9.3 vCPU-minutes."]}}